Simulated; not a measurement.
{"formula": "C6H6N9Na3O3", "space_group": "P-62c", "property": "band gap under pressure", "method": {"name": "r²SCAN+rVV10, from cells of slightly less and more volume with the shape and atoms relaxed, at 0 K", "program": "dft", "known_error": "In our tests of r²SCAN on nine mostly stiff crystals without moments, the gap's dE/d ln V was on average 1.0 eV from the measured one and its dE/dP 7 meV per GPa, though a soft crystal's error per GPa can be many times that."}, "notes": ["The remaining notes are on the crystal's structure and ground state.", "The gap in r²SCAN+rVV10 is typically 20 to 30% too narrow, by our tests."], "caution": "Some of these results are doubtful; see the notes after them.", "values": {"gap_slope_with_pressure_meV_per_GPa": -23.7, "gap_slope_with_log_volume_eV": 0.69, "least_direct_gap_slope_with_log_volume_eV": 0.63, "hydrostatic_bulk_modulus_GPa": 29.0}, "structure": {"cell": {"a": 10.169, "c": 6.396}, "sites": [["Na", "6g", 0.4052, 0, 0], ["C", "6h", 0.0615, 0.1485, 0.25], ["C", "6h", 0.1247, 0.7359, 0.25], ["O", "6h", 0.464, 0.2016, 0.25], ["N", "6h", 0.0838, 0.6059, 0.25], ["N", "6h", 0.118, 0.301, 0.25], ["N", "6h", 0.155, 0.0909, 0.25], ["H", "6h", 0.3564, 0.1785, 0.25], ["H", "6h", 0.5228, 0.3112, 0.25]], "relaxed_in": "r²SCAN+rVV10", "starting_structure": "a calculated one from the Materials Project"}, "ground_state": {"method": "r²SCAN+rVV10", "program": "dft", "energy_above_hull_meV_per_atom": 117, "band_gap_eV": 4.21, "magnetic_order": "none"}, "notes_on_the_results": {"notes": ["With 2% less and more volume (steps of 0.02 in ln V), and the shape and atoms relaxed, the pressure changes by +0.62 and −0.54 GPa, which is a bulk modulus of 29.0 GPa. Each 1% of volume changes a by 0.20% and c by 0.59%.", "The r²SCAN+rVV10 gap changes by −14 meV when squeezed and by +13 meV when stretched, so dE/d ln V is 0.69 eV and dE/dP is −23.7 meV per GPa.", "The least direct gap changes by −13 meV when squeezed and by +12 meV when stretched, so its dE/d ln V is 0.63 eV and its dE/dP is −21.7 meV per GPa.", "A slope of under 1 eV in the volume is within the method's error, so even its sign is unsure."]}, "run_times": {"this_property": ["r²SCAN+rVV10 relaxation in a fixed cell, 5 runs (54 atoms, 96 k-points): from 45 s (2 steps) to 88 s (8 steps) on 16 vCPUs (AMD EPYC), summing to 4.8 min.", "r²SCAN+rVV10 single point with band energies, 3 runs (54 atoms, 36 k-points, bands at 28 k-points): 24 to 31 s each on 16 vCPUs (AMD EPYC), summing to 82 s.", "Together these used 99 vCPU-minutes."]}}